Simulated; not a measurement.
{"formula": "Ba2UNbO6", "space_group": "C2/m", "property": "Bader charges", "method": {"name": "r²SCAN+U (U = 1 eV on uranium), with Bader's analysis of the density", "program": "our DFT code", "known_error": "In our tests on over 100 crystals, our DFT code's and VASP's mean charges of an element differed by 0.01 e in the median, and by about 0.3 e at most, in perchlorates, where our DFT code's match a calculation with all the electrons."}, "notes": ["A Bader charge is not an oxidation state: in a salt it's usually smaller, and in an alloy it also counts how the atoms share the space.", "Our own script averages the atoms' charges, and gives any maximum of the density on a bond between two like atoms of a non-metal or metalloid to those atoms.", "Electrons between the atoms, as in an electride, count as an atom's unless the density has a maximum there.", "The values leave out spin–orbit coupling.", "The remaining notes are on the crystal's structure and ground state.", "The ground state's moments on uranium are the spins alone, without the orbital moments that spin–orbit coupling brings. The real moments on uranium, and their order, may be quite different, or they may vanish.", "r²SCAN+U can choose the wrong magnetic order, or give one to a crystal that really has none."], "caution": "The crystal's structure or ground state is in some doubt; see the notes after the results.", "values": {"mean_charges_e": {"Ba": 1.56, "U": 2.44, "Nb": 2.55, "O": -1.35}, "mean_basin_volumes_Å3": {"Ba": 23.3, "U": 16.5, "Nb": 9.9, "O": 13.9}}, "structure": {"cell": {"a": 10.436, "b": 6.017, "c": 6.093, "beta": 125.15}, "sites": [["Ba", "4i", 0.2477, 0, 0.7439], ["U", "2a", 0, 0, 0], ["Nb", "2d", 0, 0.5, 0.5], ["O", "4i", 0.2613, 0, 0.2205], ["O", "8j", 0.0234, 0.2607, 0.2867]], "relaxed_in": "r²SCAN+U (U = 1 eV on uranium)", "starting_structure": "a calculated one, made by putting other elements into a structure from the Materials Project or the Crystallography Open Database and relaxing it with the learned potential PET-OMat"}, "ground_state": {"method": "r²SCAN+U", "program": "our DFT code", "energy_above_hull_meV_per_atom": 51, "magnetic_order": "ferromagnetic"}, "notes_on_the_results": {"notes": ["The remaining notes are on the crystal's structure and ground state.", "The crystal comes out as a metal with its U, which suits insulators: a U favours moments, and an order of charges or orbitals that would open a gap can be missed."]}, "run_times": {"this_property": ["Our DFT code, r²SCAN+U single point with Bader charges (10 atoms, 8×8×8 k-mesh, spin-polarised): 23 s on 16 vCPUs (AMD EPYC)."]}}